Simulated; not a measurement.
{"formula": "K4BeAs2", "space_group": "R-3m", "property": "phonon spectrum", "method": {"name": "harmonic phonons by finite displacements in r²SCAN+rVV10", "program": "The DFT code for the forces and phonopy 4.13 for the interpolation, with our own scripts for the force constants and sums", "known_error": "In our tests of r²SCAN on insulators without moments, the highest optical frequency at Γ, without any longitudinal shift, was typically 1.3% from the measured one (91 crystals) and the entropy at 298 K 1.2% (62), with nine in ten within about 6 and 4%, but one soft polar mode was 30% too low."}, "notes": ["The force constants are from frozen waves at 4 distinct wavevectors, on a superlattice that is at least 11 Å across.", "The LO–TO splitting is from Born charges and ε∞ found by perturbation theory with r²SCAN.", "The optical frequencies at Γ are without the shift of the longitudinal modes.", "The sums over the modes are given whether or not the crystal survives to each temperature, and leave out anharmonicity and thermal expansion.", "An instability between the calculated wavevectors could be missed, as could a weak one to a uniform strain.", "The Debye temperature is that of a Debye spectrum with the same mean frequency, and can lie far from the usual one, which rests on the sound waves.", "The dispersion's lines are in the reciprocal axes of the conventional cell, and run from Γ up to the wave that doubles the primitive cell. A point with * is interpolated, which is least sure for the lowest branches, and can make a real mode imaginary. At ζ = 0 the longitudinal modes have their shift for that direction.", "Wavevectors q are in the reciprocal axes of the conventional cell.", "The remaining notes are on the crystal's structure and ground state.", "The gap in r²SCAN+rVV10 is typically 20 to 30% too narrow, by our tests."], "structure": {"cell": {"a": 5.631, "c": 25.733}, "sites": [["K", "6c", 0, 0, 0.2085], ["K", "6c", 0, 0, 0.3756], ["Be", "3a", 0, 0, 0], ["As", "6c", 0, 0, 0.0803]], "relaxed_in": "r²SCAN+rVV10", "starting_structure": "a measured one from the Crystallography Open Database"}, "values": {"has_imaginary_modes": false, "highest_frequency_cm-1": 810, "optical_frequencies_at_gamma_cm-1": [40, 40, 73, 76, 103, 103, 115, 115, 119, 124, 124, 128, 137, 137, 228, 316, 316, 796], "highest_longitudinal_frequency_at_gamma_cm-1": 810, "frequencies_at_zone_boundary_cm-1": {"q = (0, 0, 3/2)": [21, 21, 32, 32, 62, 76, 93, 106, 106, 112, 112, 118, 124, 124, 124, 137, 137, 233, 317, 317, 810], "q = (1/2, 0, 1/2)": [40, 55, 56, 57, 59, 85, 88, 92, 100, 105, 109, 111, 125, 133, 136, 136, 143, 225, 317, 321, 784], "q = (0, 1/2, 1)": [48, 51, 52, 65, 68, 82, 86, 93, 101, 102, 105, 116, 118, 129, 132, 140, 147, 226, 318, 319, 786]}, "dispersion_cm-1": {"(ζ, 0, 0)": {"ζ = 0": [0, 0, 0, 40, 40, 73, 76, 103, 105, 115, 115, 119, 124, 128, 137, 137, 153, 228, 316, 321, 796], "ζ = 3/8*": [37, 52, 54, 55, 58, 87, 89, 90, 96, 101, 106, 115, 128, 132, 134, 137, 147, 225, 317, 320, 786], "ζ = 3/4*": [33, 44, 53, 58, 62, 74, 77, 93, 97, 110, 113, 116, 125, 127, 134, 138, 145, 227, 317, 320, 795], "ζ = 9/8*": [26, 30, 38, 47, 55, 72, 81, 103, 104, 109, 112, 117, 125, 126, 138, 138, 139, 230, 318, 318, 804], "ζ = 3/2": [48, 51, 52, 65, 68, 82, 86, 93, 101, 102, 105, 116, 118, 129, 132, 140, 147, 226, 318, 319, 786]}, "(ζ, ζ, 0)": {"ζ = 0": [0, 0, 0, 40, 40, 73, 76, 103, 105, 115, 115, 119, 124, 128, 137, 137, 153, 228, 316, 321, 796], "ζ = 1/6*": [29, 45, 51, 58, 58, 77, 80, 93, 94, 102, 115, 121, 123, 130, 136, 136, 150, 226, 317, 320, 788], "ζ = 1/4*": [41, 50, 56, 64, 71, 80, 87, 90, 97, 100, 112, 118, 119, 127, 136, 137, 146, 225, 317, 320, 784], "ζ = 1/3*": [45, 52, 57, 73, 78, 80, 86, 89, 93, 108, 109, 114, 121, 125, 134, 138, 145, 225, 318, 320, 783], "ζ = 1/2": [48, 51, 52, 65, 68, 82, 86, 93, 101, 102, 105, 116, 118, 129, 132, 140, 147, 226, 318, 319, 786]}, "(0, 0, ζ)": {"ζ = 0": [0, 0, 0, 40, 40, 76, 87, 103, 103, 115, 115, 119, 124, 124, 137, 137, 151, 228, 316, 316, 810], "ζ = 3/8*": [7, 7, 22, 39, 39, 76, 86, 103, 103, 114, 114, 120, 124, 124, 137, 137, 148, 228, 317, 317, 810], "ζ = 3/4*": [13, 13, 37, 37, 42, 76, 87, 104, 104, 113, 113, 120, 124, 124, 137, 137, 139, 230, 317, 317, 810], "ζ = 9/8*": [18, 18, 34, 34, 57, 76, 90, 105, 105, 112, 112, 120, 124, 124, 129, 137, 137, 232, 317, 317, 810], "ζ = 3/2": [21, 21, 32, 32, 62, 76, 93, 106, 106, 112, 112, 118, 124, 124, 124, 137, 137, 233, 317, 317, 810]}}, "density_of_states": {"bin_width_cm-1": 50, "percent_of_modes": [9, 33, 38, 0, 5, 0, 10, 0, 0, 0, 0, 0, 0, 0, 0, 4, 0]}, "mean_frequency_cm-1": 156, "mean_frequency_by_element_cm-1": {"K": 102, "Be": 455, "As": 113}, "debye_temperature_of_the_mean_frequency_K": 298, "widest_gap_cm-1": 462, "branch_groups": [{"branches": 17, "range_cm-1": [0, 153], "kinetic_energy_percent": {"K": 70, "As": 29}}, {"branches": 1, "range_cm-1": [225, 233], "kinetic_energy_percent": {"As": 97}}, {"branches": 2, "range_cm-1": [316, 321], "kinetic_energy_percent": {"Be": 96}}, {"branches": 1, "range_cm-1": [783, 810], "kinetic_energy_percent": {"Be": 94}}], "zero_point_energy_meV_per_atom": 28.9, "vibrational_free_energy_meV_per_atom": {"50 K": 28, "100 K": 21, "200 K": -5, "298 K": -42, "600 K": -198, "1000 K": -463}, "vibrational_entropy_J_per_K_mol_atoms": {"50 K": 7.0, "100 K": 17.5, "200 K": 31.5, "298 K": 40.6, "600 K": 57.3, "1000 K": 69.9}, "isochoric_heat_capacity_J_per_K_mol_atoms": {"50 K": 11.5, "100 K": 18.2, "200 K": 22.0, "298 K": 23.2, "600 K": 24.4, "1000 K": 24.7}, "isochoric_specific_heat_at_298_K_J_per_g_K": 0.516, "mean_on_site_force_constant_N_per_m": {"K": 27, "Be": 139, "As": 94}, "rms_displacement_along_one_axis_at_298_K_Å": {"K": 0.179, "Be": 0.139, "As": 0.153}, "rms_displacement_along_one_axis_at_0_K_Å": {"K": 0.071, "Be": 0.077, "As": 0.054}, "rms_displacement_by_axis_at_298_K_Å": {"K": {"c": 0.201, "perpendicular to c": 0.167}, "Be": {"c": 0.144, "perpendicular to c": 0.136}, "As": {"c": 0.138, "perpendicular to c": 0.16}}}, "ground_state": {"method": "r²SCAN+rVV10", "program": "dft", "energy_above_hull_meV_per_atom": 0, "magnetic_order": "none"}, "notes_on_the_results": {"notes": ["The zone's boundary is listed only where a wave doubles the cell. The softest mode there has 58% of its kinetic energy on As and 42% on K, and moves the atoms mostly perpendicular to c."]}, "run_times": {"this_property": ["r²SCAN+rVV10 single point (7 atoms, 128 k-points): 11 s on 4 vCPUs (AMD EPYC).", "r²SCAN+rVV10 single point, 28 runs: from 8 s (7 atoms, 128 k-points) to 18 s (14 atoms, 64 k-points) on 16 vCPUs (AMD EPYC), summing to 6.5 min.", "r²SCAN DFPT permittivity and Born charges with their ground state (7 atoms, 108 k-points, further k-points of its own for the field's response): 14 s on 16 vCPUs (AMD EPYC).", "phonopy, phonon spectrum and thermal properties from given force constants (7 atoms): 2 s on 4 vCPUs (Intel Xeon).", "phonopy, phonon density of states from given force constants (7 atoms): 1 s on 4 vCPUs (Intel Xeon).", "phonopy, phonon dispersion from given force constants (7 atoms): 1 s on 4 vCPUs (Intel Xeon).", "Together these used 1.8 vCPU-hours."]}}